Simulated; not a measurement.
{"formula": "Bi5Sn2O12", "space_group": "C2/m", "property": "electric field gradients and quadrupole couplings", "method": {"name": "r²SCAN", "program": "dft", "known_error": "In our tests on 74 crystals, none a known magnet or with a U, 83 quadrupole couplings lay typically 10% from the measured ones, but small ones can be far off, and in four salts with nearly degenerate d orbitals Fe's Mössbauer splittings were mostly 1.6 to 3 times too large."}, "notes": ["The gradients are for atoms at rest. Vzz is the tensor's principal value of largest size. A coupling is the size of eQVzz/h, for the isotope's tabulated quadrupole moment Q (Stone, IAEA, INDC(NDS)-0833, 2021, and for Bi arXiv:2503.19488). A site's number counts its element's sites in the structure's order. The gradients are calculated with harder PAW data than usual, which can change the gradients at elements other than Bi by about a tenth.", "Spin–orbit coupling is left out, which can move the gradients at and beside Bi and Sn. In our tests it moved some heavy elements' by next to nothing, and Bi's in Bi₂Se₃ by over half.", "The gradients are those of the magnetic state, whose order, uneven filling of the orbitals or slight distortion can give a site a gradient or an asymmetry that the structure's symmetry forbids. Where it makes a site's atoms differ, the largest is given. An NQR line leaves out the hyperfine field of that order, which would split it.", "The remaining notes are on the crystal's structure and ground state.", "Without a U, r²SCAN can turn an insulating oxide or halide with moments into a metal.", "r²SCAN can give a metal moments that are too large, or that the real one lacks, and can choose the wrong order."], "caution": "Some of these results are doubtful; see the notes after them.", "structure": {"cell": {"a": 13.061, "b": 6.292, "c": 7.352, "beta": 109.1}, "sites": [["Bi", "2a", 0, 0, 0], ["Bi", "4i", 0.2872, 0, 0.1546], ["Bi", "4i", 0.3174, 0, 0.6756], ["Sn", "4h", 0, 0.2459, 0.5], ["O", "4i", -0.0022, 0, 0.3144], ["O", "4i", 0.4968, 0, 0.6872], ["O", "8j", 0.1408, 0.2268, 0.0944], ["O", "8j", 0.1655, 0.2769, 0.5943]], "relaxed_in": "r²SCAN", "starting_structure": "a calculated one from the Alexandria database"}, "values": {"sites": {"Bi1": {"Vzz_1e21_V_per_m2": -25.6, "asymmetry": 0.94, "Vzz_axis": "at 39° to its shortest bond (to O)", "isotope": "209Bi", "quadrupole_coupling_size_MHz": 262, "highest_NQR_line_MHz": 40.3}, "Bi2": {"Vzz_1e21_V_per_m2": -20.4, "asymmetry": 0.27, "Vzz_axis": "along c", "isotope": "209Bi", "quadrupole_coupling_size_MHz": 208, "highest_NQR_line_MHz": 34.5}, "Bi3": {"Vzz_1e21_V_per_m2": -3.61, "asymmetry": 0.77, "Vzz_axis": "at 16° to its shortest bond (to O)", "isotope": "209Bi", "quadrupole_coupling_size_MHz": 36.9, "highest_NQR_line_MHz": 5.84}, "Sn": {"Vzz_1e21_V_per_m2": 7.91, "asymmetry": 0.26}, "O1": {"Vzz_1e21_V_per_m2": -9.59, "asymmetry": 0.11, "isotope": "17O", "quadrupole_coupling_size_MHz": 5.94, "highest_NQR_line_MHz": 1.78}, "O2": {"Vzz_1e21_V_per_m2": -4.15, "asymmetry": 0.31, "isotope": "17O", "quadrupole_coupling_size_MHz": 2.57, "highest_NQR_line_MHz": 0.757}, "O3": {"Vzz_1e21_V_per_m2": -5.96, "asymmetry": 0.99, "isotope": "17O", "quadrupole_coupling_size_MHz": 3.69, "highest_NQR_line_MHz": 0.977}, "O4": {"Vzz_1e21_V_per_m2": -4.17, "asymmetry": 0.86, "isotope": "17O", "quadrupole_coupling_size_MHz": 2.58, "highest_NQR_line_MHz": 0.699}}}, "ground_state": {"method": "r²SCAN", "program": "dft", "energy_above_hull_meV_per_atom": 74, "magnetic_order": "ferromagnetic", "kind_of_order_is_decided_in_this_method": false}, "notes_on_the_results": {"notes": ["By Löwdin's projections, Bi1's p orbital along the axis of Vzz holds 0.56 electrons, and the two across it 0.52 each on average; Bi2's p orbital along the axis of Vzz holds 0.62 electrons, and the two across it 0.53 each on average; Bi3's p orbital along the axis of Vzz holds 0.53 electrons, and the two across it 0.52 each on average. These counts move charge from anions to cations, so they compare only between sites with like neighbours, and to about 0.03 electron. In our tests an imbalance of under 0.2 electron followed the gradient poorly.", "At Sn, O1, O2, O3 and O4, a coarser mesh of k-points may change the gradient by up to a quarter, or by 0.04 × 10²¹ V/m² where it is small.", "Where the asymmetry is near 1, Vzz's sign and axis say little.", "The remaining notes are on the crystal's structure and ground state.", "The magnetic order is undecided, since no order with opposed spins was tried."]}, "run_times": {"this_property": ["r²SCAN single point with electric field gradients, 2 runs (19 atoms, spin-polarised, 800 eV cutoff): 1.9 min (300 k-points) and 3.5 min (675 k-points) on 16 vCPUs (AMD EPYC).", "r²SCAN single point (19 atoms, 300 k-points, spin-polarised): 68 s on 16 vCPUs (AMD EPYC).", "Together these used 1.8 vCPU-hours."]}}